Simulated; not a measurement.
{"formula": "CaMgIr4", "space_group": "F-43m", "property": "orbital make-up of the electronic states", "method": {"name": "r²SCAN, with Löwdin's projections of the states", "program": "our DFT code", "known_error": "In our tests on 61 crystals, our DFT code and VASP agreed within 0.05 eV on a centre and 1 point on a share nine times in ten, but another choice of orbitals often changes a share by 10 to 60% of itself, and typically moves a centre by 0.1 eV, or by 0.3 for an early metal's d and 0.7 for a metal's p."}, "notes": ["Our DFT code projects the states on free atoms' orbitals, made orthogonal by Löwdin's method, and our own script averages over energy, so counts and shares are approximate.", "A shell's centre is the mean energy of the middle 80% of its filled states, over all its element's atoms, and its marks are the means around their 10% and 90% points. Its count includes its share of the bonds, so a formally empty shell has one too.", "Energies are from the Fermi level, and states are counted down to −12 eV. A shell may have gaps between its marks, so its centre is a mean and needn't be a level. Weight in a distant band can pull a mark far out, and the centre too.", "Densities of states are of both spins, and are converged to about 5%, except beside narrow peaks and in dips. Those at the Fermi level are averaged over about 0.1 eV, so beside a steep edge they take in its tail.", "The rest of the states lies in shells that aren't named, such as most elements' outer s, or in no orbital, as between the atoms. Most metals' empty p shells aren't projected on, so their neighbours' counts and shares take in part of that weight.", "The empty d shell of Ca is projected on for the shares, and not for the counts.", "The d shell of Ca is wide enough to take in part of the neighbours' states, so its weight at the Fermi level can be too high.", "These states are calculated without spin–orbit coupling, which would split Ir 5d."], "caution": "The crystal's structure or ground state is in some doubt; see the notes after the results.", "structure": {"cell": {"a": 7.427}, "sites": [["Ca", "4a", 0, 0, 0], ["Mg", "4c", 0.25, 0.25, 0.25], ["Ir", "16e", 0.6248, 0.6248, 0.6248]], "relaxed_in": "r²SCAN", "starting_structure": "a calculated one from the Alexandria database"}, "values": {"filled_shells": {"Ir 5d": {"electrons_per_atom": 8.1, "centre_eV": -2.94, "lower_mark_eV": -5.4, "upper_mark_eV": -0.5}}, "states_at_the_fermi_level_per_eV_per_atom": 0.55, "mean_states_per_eV_per_atom_in_ranges_from_the_fermi_level": {"−1.5 to 0 eV": 1.05, "−0.3 to 0 eV": 0.8, "0 to 0.3 eV": 0.67, "0 to 1.5 eV": 0.59}, "shares_at_the_fermi_level_percent": {"Ir 5d": 89, "Ca 3d": 2, "the rest": 8}, "states_at_the_fermi_level_per_eV_per_atom_of_its_element": {"Ca 3d": 0.077, "Ir 5d": 0.74}}, "ground_state": {"method": "r²SCAN", "program": "our DFT code", "energy_above_hull_meV_per_atom": 71, "magnetic_order": "ferromagnetic"}, "notes_on_the_results": {"notes": ["Within 1.5 eV of the Fermi level the density of states, per eV and atom and averaged over about 0.1 eV, is highest (1.58) at −0.60 eV. Within 1.5 eV of the Fermi level it is lowest (0.37) at the upper end of that range.", "The remaining notes are on the crystal's structure and ground state.", "DFT often gives a metal weak moments that the real one lacks, so this one's may not be real.", "Spin–orbit coupling takes the ground state's density of states at the Fermi level from 0.55 to 0.88 per eV per atom. So large a change may come from a sharp peak, and is then unreliable.", "Spin–orbit coupling takes the ground state's largest spin moment from 0.23 to 0.13 μB."]}, "run_times": {"this_property": ["Our DFT code, r²SCAN single point with density of states, 2 runs (6 atoms, 8×8×8 k-mesh, 15×15×15 k-mesh for the density of states, spin-polarised): 50 to 58 s each on 4 vCPUs (AMD EPYC).", "Of these, the runs added for the analysis of the shells (methods run: r²SCAN) used 3.9 vCPU-minutes.", "Of these, the runs added for the analysis of the Fermi level (methods run: r²SCAN) used 3.3 vCPU-minutes.", "A calculation may also rest on runs that weren't added for it."]}}